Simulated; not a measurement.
{"formula": "Bi2(SO4)3", "space_group": "C2/c", "property": "point defect", "of": {"defect": "Bi vacancy"}, "method": {"name": "r²SCAN supercell at one k-point, searched from several starting structures in PBEsol, corrected for its size, and set against HSE06's band edges", "program": "VASP 6.6.1, with our DFT code for the band edges and the permittivity, and pydefect 0.10.1 for the correction", "known_error": "This sort of defect wasn't checked systematically, but donors' levels deeper than 0.1 eV were 0.4 eV from measured ones on average, and anion vacancies' 0.6 eV; formation energies were 0.5 eV off for Schottky and Frenkel pairs, nearly all in halides, and a like calculation of neutral oxygen vacancies was 0.8 eV off."}, "notes": ["Charges from +3 to −3 were calculated, in a supercell of 102 atoms whose images lie 10.8 Å apart. There, at one mean-value k-point, away from Γ, VASP relaxed 71 defect structures with PBEsol, and then, with r²SCAN, the best at each charge that the defect held. A relaxation stops, often at its first step in the second functional, once it is predicted to gain under 4 meV more in the first or 8 meV in the second, and that gain is counted. One that runs out of steps may have up to 50 meV left. The size correction (after Kumagai and Oba) uses a static permittivity of 16 to 25 by axis.", "The band edges are HSE06's, by our DFT code, 6.0 eV apart. Aligned by the mean electrostatic potential, HSE06's valence-band top lies 0.76 eV below r²SCAN's, and its conduction-band bottom 0.29 eV above r²SCAN's, whose gap is 4.97 eV with the supercell's settings. These values leave out spin–orbit coupling, which narrows the ground state's gap by 1.12 eV. Unless it is said below, a deep level stays put while those edges move, so its depth changes by that edge's shift.", "Each charge's spin was chosen at a k-point that splits degenerate levels, and in PBEsol unless another came close there, so a higher one may be the true one. Only the nearest neighbours are listed, so longer bonds may be left out.", "The remaining notes are on the crystal's structure and ground state.", "With spin–orbit coupling a gap in r²SCAN is usually too narrow, so it needn't be nearer the real one than the gap without."], "caution": "Some of these results are doubtful; see the notes after them.", "structure": {"cell": {"a": 17.425, "b": 6.807, "c": 8.354, "beta": 101.54}, "sites": [["Bi", "8f", 0.1498, 0.1051, 0.0526], ["S", "4e", 0, 0.9294, 0.25], ["S", "8f", 0.189, 0.4088, 0.6937], ["O", "8f", 0.0214, 0.1907, 0.8993], ["O", "8f", 0.0694, 0.0558, 0.2439], ["O", "8f", 0.1424, 0.409, 0.1659], ["O", "8f", 0.1516, 0.2544, 0.5847], ["O", "8f", 0.1982, 0.3521, 0.8697], ["O", "8f", 0.2286, 0.056, 0.3262]], "relaxed_in": "r²SCAN", "starting_structure": "a calculated one from the Materials Project"}, "values": {"stable_charges": null, "transition_levels": null, "formation_energy_with_fermi_level_at_valence_band_top_eV": null, "formation_energy_with_fermi_level_in_mid_gap_eV": null}, "ground_state": {"method": "r²SCAN", "program": "our DFT code", "energy_above_hull_meV_per_atom": 0, "magnetic_order": "none"}, "notes_on_the_results": {"notes": ["The defect's levels aren't settled, since at a charge of +2 and −1 a run didn't finish or didn't settle, and at a charge of +3 the whole cell rearranged. Started from the same rearrangement, the perfect supercell gains nothing that matters in PBEsol, so the rearrangement is the defect's own, and reaches too far for this cell.", "The study goes on without counting those runs of the defect, so none of the numbers below is settled. That leaves no calculated state at a charge of +2, though one there may be stable. It may lie far lower, so any formation energy below may be far too high, and any charge beyond those that were calculated is a guess. As the Fermi level rises through the gap, the defect's charge goes from +1 to −2, then −3. (+1/−2) isn't settled: it comes out 1.21 eV above the valence-band top and 4.80 eV below the conduction-band bottom, but would move towards the trapped hole's level by as much as that one is too deep, divided by its change of charge. The crossing (+1/−3) doesn't depend on that, and lies 1.47 eV above the valence-band top. (−2/−3) lies 2.24 eV above the valence-band top and 3.78 eV below the conduction-band bottom: its hole traps itself on a single O (one with 1 S neighbour). That comes from the closed shell's own orbital, counted from the band edge, which avoids the self-interaction that spreads such a carrier. This level moves with that edge, so HSE06's shift is no part of its depth.", "At a charge of −3, its 8 nearest O (at first 2.29 to 2.78 Å away) move about 0.15 Å outwards. At a charge of +1, with two unpaired electrons and 95% of the atoms' spin on two O, one O atom nearby moves 1.7 Å towards the site, and then has 1 O at 1.23 Å, while 2 other O atoms move 1.1 to 1.3 Å. At a charge of −2 the defect has the trapped hole. 70% of its orbital is on one O, with 19% on another O nearby. The first O's bond to S, of 1.41 Å, lengthens by 0.10 Å.", "Formation energy, not settled: 0.15 eV with the Fermi level in mid-gap (3.30 eV at the valence-band top and −8.87 eV at the conduction-band bottom), under the conditions of growth that favour the defect most, with a chemical potential, counted from the element at 0 K, of −3.59 eV for Bi, in equilibrium with O₂ gas at 1000 K and 1 bar and solid Bi₂S₆O₂₁ from the Materials Project. Under the conditions that favour it least, it costs 2.51 eV more. Where the energy is below zero, the defect would form until it had moved the Fermi level.", "At a charge of −2 the defect can capture an electron from the conduction-band bottom, which frees 3.78 eV. Its luminescence isn't settled, since its levels aren't, so these numbers are only for information. The atoms then move, by 4.6 amu^½ Å in mass-weighted distance, and give 1.61 eV to phonons, so the emission peaks at 2.17 eV. Of that relaxation, 0.37 eV is the correction for the cell's size, mostly for the ions' polarisation beyond it. The motion and its forces are only those within the cell. By the forces that set off that motion, the phonons' mean energy is 92 meV, and so the Huang–Rhys factor is 17. That makes the band 0.91 eV wide at half its height in the cold, and 0.93 eV at 300 K. The two states' parabolas cross 0.73 eV up, which is the classical barrier to capture without light. Any error in HSE06's gap passes into these energies.", "At a charge of +3, +1 and −1 at least one starting structure didn't settle, or rearranged the whole cell, and is left out. At a charge of −1 or above, the vacancy's holes can bond the anions around it in many ways. So further starting structures brought those anions together, or moved one towards the empty site. The most promising new structures, if any, were also relaxed in r²SCAN, and count where it finds them clearly lower. A still lower one isn't ruled out.", "These further numbers aren't settled. A state at a charge of +3 isn't counted, since the whole cell rearranged. If it is counted, then by r²SCAN's own states, at +3, +1, 0, −1, −2 and −3, without the trapped one, (+3/+1) lies 0.85 eV above the valence-band top.", "The remaining notes are on the crystal's structure and ground state.", "Learned potentials relaxed some other structures of this formula and put them higher, and DFT didn't calculate them, so one may still be lower.", "Without spin–orbit coupling, a wide gap in r²SCAN of an oxide of Bi is typically within about 10% of the measured edge of absorption."]}, "run_times": {"this_property": ["Our DFT code, r²SCAN single point (34 atoms, 30 k-points): 24 s on 4 vCPUs (AMD EPYC).", "Our DFT code, HSE06 single point with band energies (34 atoms, 15 k-points, bands at 4 k-points): 3.2 min on 16 vCPUs (AMD EPYC).", "Our DFT code, r²SCAN single point with band energies (34 atoms, 48 k-points, bands at 4 k-points): 12 s on 16 vCPUs (AMD EPYC).", "Our DFT code, r²SCAN DFPT Γ-point phonons, permittivity and Born charges with their ground state (34 atoms, 30 k-points, further k-points of its own for the field's response): 2.2 min on 16 vCPUs (AMD EPYC).", "pydefect, finite-size charge corrections, 75 runs: 2 to 18 s each on 4 vCPUs, summing to 3.3 min.", "Its runs, timed or not, include those on the perfect crystal, and any on an element, but not those behind its hull of competing phases."]}}